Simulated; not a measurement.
{"formula": "Y6CuAl2", "space_group": "P4_2/mnm", "property": "Bader charges", "method": {"name": "r²SCAN, with Bader's analysis of the density", "program": "our DFT code", "known_error": "In our tests on over 100 crystals, our DFT code's and VASP's mean charges of an element differed by 0.01 e in the median, and by about 0.3 e at most, in perchlorates, where our DFT code's match a calculation with all the electrons."}, "notes": ["A Bader charge is not an oxidation state: in a salt it's usually smaller, and in an alloy it also counts how the atoms share the space.", "Our own script averages the atoms' charges, and gives any maximum of the density on a bond between two like atoms of a non-metal or metalloid to those atoms.", "Electrons between the atoms, as in an electride, count as an atom's unless the density has a maximum there."], "structure": {"cell": {"a": 9.742, "c": 4.987}, "sites": [["Y", "4f", 0.3837, 0.3837, 0], ["Y", "8i", 0.0281, 0.3028, 0], ["Cu", "2a", 0, 0, 0], ["Al", "4g", 0.293, 0.707, 0]], "relaxed_in": "r²SCAN", "starting_structure": "a calculated one from the Alexandria database"}, "values": {"mean_charges_e": {"Y": 1.1, "Cu": -1.83, "Al": -2.39}, "mean_basin_volumes_Å3": {"Y": 21.7, "Cu": 27.0, "Al": 39.8}}, "ground_state": {"method": "r²SCAN", "program": "our DFT code", "energy_above_hull_meV_per_atom": 45, "magnetic_order": "none"}, "run_times": {"this_property": ["Our DFT code, r²SCAN single point with Bader charges (18 atoms, 180 k-points): 15 s on 16 vCPUs (AMD EPYC)."]}}